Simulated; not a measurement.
{"formula": "CaCoIrGe2", "space_group": "I-4m2", "property": "relaxed structure and formation energy", "method": {"name": "r²SCAN", "program": "dft", "known_error": "On magnetic metals in our tests, it missed measured formation enthalpies by 0.08 eV per atom and volumes by 2% on average. Its competing phases and elements may have used one too. Put on one zero, their energies agreed within 0.13 meV per atom in nine of ten, but about one magnetic run in fifty ended in another state."}, "notes": ["A learned potential took the relaxation's first steps, and DFT finished it. No distortion of lower symmetry was looked for, except any that an order of spins or orbitals brings, so the crystal may be unstable against one.", "The values with spin–orbit coupling rest on a further run, with no atom moved and the spins started along c. All the others leave it out.", "The hull is built from a list of measured and predicted phases of these elements, in the same method. Most of those were relaxed by a learned potential and then loosely by DFT, which in a few left the potential's cell as it was.", "In our tests the cohesive energies of 22 transition metals missed by 0.4 eV per atom on average, and a compound carries its elements' errors in proportion.", "The states at the Fermi level are averaged over about 0.1 eV.", "Our list of phases has no other structure of this formula, so none was compared.", "r²SCAN puts the magnetic metals Cr, Fe and Co too low in energy beside many of their compounds, so one that has been made can seem unstable, most of all where that element is among its competing phases. In our tests, the formation energies of CoSb, Co₂P, Zr₂Co, HfCo₂, FeGe, FeSi and Cr₃Si lay about 0.1 to 0.2 eV per atom above measured ones, but those of Pt's alloys with Cr or Fe (CrPt₃, FePt, FePt₃ and Fe₃Pt) lay about as far below."], "caution": "Some of these results are doubtful; see the notes after them.", "values": {"formation_energy_eV_per_atom": -0.56, "energy_above_hull_meV_per_atom": 7, "cohesive_energy_eV_per_atom": 4.9, "band_gap_eV": 0.0, "states_at_fermi_level_per_eV_per_atom": 0.3, "unenhanced_sommerfeld_coefficient_mJ_per_K2_per_mol_of_atoms": 0.71, "density_g_per_cm3": 8.5, "volume_Å3_per_atom": 17.06, "magnetic_order": "antiferromagnetic", "kind_of_order_is_decided_in_this_method": false, "net_moment_μB_per_formula_unit": 0.0, "formation_energy_with_spin_orbit_eV_per_atom": -0.553, "band_gap_with_spin_orbit_eV": 0.0, "states_at_fermi_level_with_spin_orbit_per_eV_per_atom": 0.31, "dimensions_of_bonding": 3, "is_polar": false, "nearest_neighbours_Å": {"Co–Ge": 2.4, "Ir–Ge": 2.4, "Ca–Ge": 3.15}, "neighbours": {"Ca": "8 Ge at 3.15 Å, 4 Co at 3.30 Å and 4 Ir at 3.30 Å", "Co": "4 Ge at 2.40 Å, 4 Ir at 2.86 Å and 4 Ca at 3.30 Å", "Ir": "4 Ge at 2.40 Å, 4 Co at 2.86 Å and 4 Ca at 3.30 Å", "Ge": "2 Co at 2.40 Å, 2 Ir at 2.40 Å, 1 Ge at 2.64 Å and 4 Ca at 3.15 Å"}, "lowest_mixture_of_other_formulas": [{"formula": "CaCo2Ge2", "space_group": "I4/mmm", "share_of_atoms": 0.5, "formation_energy_eV_per_atom": -0.398, "structure_is_from": "the Materials Project"}, {"formula": "CaIr2Ge2", "space_group": "I4/mmm", "share_of_atoms": 0.5, "formation_energy_eV_per_atom": -0.736, "structure_is_from": "the Materials Project"}], "energy_above_that_mixture_meV_per_atom": 7}, "structure": {"cell": {"a": 4.051, "c": 10.396}, "sites": [["Ca", "2a", 0, 0, 0], ["Co", "2c", 0, 0.5, 0.25], ["Ir", "2d", 0, 0.5, 0.75], ["Ge", "4e", 0, 0, 0.373]], "relaxed_in": "r²SCAN", "before_relaxation": {"source": "a calculated one from the Open Quantum Materials Database", "space_group": "I-4m2", "cell": {"a": 4.082, "c": 10.45}, "sites": [["Ca", "2a", 0, 0, 0], ["Co", "2c", 0, 0.5, 0.25], ["Ir", "2d", 0, 0.5, 0.75], ["Ge", "4e", 0, 0, 0.3735]]}}, "notes_on_the_results": {"notes": ["The formation energy is relative to fcc Ca, ferromagnetic fcc Co (lower in r²SCAN than its usual form), fcc Ir and diamond Ge.", "The relaxed crystal is itself among the listed phases, one from Alexandria.", "The magnetic order is undecided, since the lowest states are too close to rank with confidence. Only some starts reach its moments, and DFT often gives such a metal moments that the real one lacks, so this one's may not be real."]}, "run_times": {"relaxation_and_ground_state": ["The learned potential PET-OMat, first guess at the structure, which DFT may not use (5 atoms): 7 s on 4 vCPUs (Intel Xeon).", "r²SCAN single point, 12 runs: from 8 s (5 atoms, 392 k-points, light settings) to 47 s (10 atoms, 200 k-points, spin-polarised, light settings) on 4 vCPUs (AMD EPYC), summing to 3.4 min.", "r²SCAN single point, 2 runs (10 atoms, spin-polarised): 23 s (288 k-points, light settings) and 58 s (576 k-points) on 16 vCPUs.", "r²SCAN relaxation, 2 runs (5 atoms, 512 k-points): 15 s (5 steps) and 16 s (4 steps) on 4 vCPUs (AMD EPYC).", "r²SCAN relaxation (10 atoms, 576 k-points, spin-polarised, 5 steps): 72 s on 16 vCPUs (AMD EPYC).", "r²SCAN single point with band energies (10 atoms, 576 k-points, bands at 369 k-points, spin-polarised): 86 s on 16 vCPUs (AMD EPYC).", "r²SCAN single point with density of states (10 atoms, 135 k-points, 1,080-point k-mesh for the density of states, spin-polarised): 36 s on 16 vCPUs (AMD EPYC).", "r²SCAN+SOC single point with density of states (10 atoms, 135 k-points, 1,080-point k-mesh for the density of states): 5.4 min on 16 vCPUs (AMD EPYC).", "Together these used 2.9 vCPU-hours."]}}